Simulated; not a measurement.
{"property": "binding energies and charge levels of a defect pair", "host": "wurtzite GaN", "formula": "GaN", "space_group": "P6_3mc", "defect": "Mg on a site of Ga next to Sn on a site of Ga", "symbol": "Mg_Ga–Sn_Ga", "method": "The defects' values and the gaps are calculated by DFT, and not measured. The main ones are the hybrid HSE06's, with r²SCAN's beside them where those were obtained. The program is the DFT code, a plane-wave PAW code, at 420 eV, with one mean-value k-point in each supercell. In every functional the cell is held at r²SCAN's lattice, and the host's sites and the distances between them are r²SCAN's. At each charge r²SCAN relaxed many starts in the small cell (sites, bonds made or broken, spins and random moves), and the best of those in the main cell. HSE06 then relaxed the best few at the charges that might be stable, with further starts where a carrier might settle on one atom. Charged cells have Kumagai and Oba's correction (Phys. Rev. B 89, 195205), by our own code, with the static permittivity. Band edges are the perfect crystal's in the same functional, a hybrid's from a coarse mesh plus r²SCAN's change to a fine one, and they aren't shifted to the measured gap. As a check of the size, r²SCAN's lowest structures were relaxed again in the large cell. There is no spin–orbit coupling, dispersion term or vibrational energy. Each run's spin is collinear and fixed. Open shells with no net spin were tried only on dangling bonds in a covalent crystal, or where some moments had turned over by themselves. Holes on separate anions were mostly tried only with parallel spins, so their net spin is undecided.", "known_error": "Against 60 measured levels of pairs, most of them in Si and none a deep one in an oxide, this method's HSE06 missed by 0.09 eV on average and by at most 0.42, so close levels or spins may be in the wrong order, and 14 of the 60 came out metastable or at or beyond a band's edge. Against 18 measured binding energies HSE06 missed by 0.21 eV on average and by at most 0.74, nearly always binding too strongly. Other functionals' values weren't checked against measurements. Levels in wide-gap oxides and nitrides are probably less sure, since they move with the share of exact exchange. The large cell moved about 95% of r²SCAN's levels and bindings by 0.09 eV or less, though it tends to move a layered host's further. Searching 61 defects again, with three times the random moves, found a lower state in HSE06 for 5 of them, by 0.2 to 0.5 eV, and at 7 of 183 stable charges.", "definitions": "The two parts are nearest neighbours of their kinds of site, and an interstitial lies beside its partner or on an atom beside it. A binding energy is the separate parts' energy less the pair's, so it's positive where they attract. At a fixed charge the parts share it in the cheapest way that their counted states allow, which may leave a hole (h⁺) or an electron (e⁻) to the crystal. At a given Fermi level each has its own stable charge, and electrons come and go at that level. A neutral defect is the lowest of its neutral state and its charged ones with their carriers given to the crystal, at the band's edge or self-trapped. Each charge has the lowest sites, shape and spin that were found for it, so a level may join states on unlike sites. Levels are thermodynamic. Stable charges, structures and unlabelled values are HSE06's. A level at or just beyond an edge is of a localised state, and may lie inside the real gap, above all where HSE06's is too narrow. Another functional's values are for the same charges, from its own valence band, and may lie outside its own gap. They're left out where no such state was obtained in it, or its lowest isn't counted. A state isn't counted if a carrier has over 30% of its weight spread on the far half of the atoms, so shallow, hydrogen-like levels are missing, and such a donor or acceptor shows as charged across the gap. Nor is one in which the host breaks down at an extreme charge, by joining its anions with more holes than the parts bring or by further atoms leaving their sites, though most that have a milder charge's shape do count, as do most pairs with v_O at +2. Such states weren't searched in full. A state's energy is its cell's less the perfect cell's, with its electrons exchanged at the valence band's top and no reservoir for its atoms. Its nearest atoms are in Å from its middle. An atom's moment is the spin in its share of the cell, which can be a neighbour's dangling bond's. A small v is a vacancy.", "notes_with_values_in_HSE06_unless_they_name_another_method": [], "band_gap_eV": {"HSE06": 3.2, "r2SCAN": 2.35}, "binding_energies": {"at_fixed_charge": [{"reaction": "Mg_Ga(-1) + Sn_Ga(+1) → Mg_Ga–Sn_Ga(0)", "binding_eV": {"HSE06": 0.48, "r2SCAN": 0.48, "r2SCAN_in_the_large_cell": 0.47}}], "by_fermi_level_in_HSE06": [{"fermi_level": "the valence band's top", "reaction": "Mg_Ga(0) + Sn_Ga(+1) + e⁻ → Mg_Ga–Sn_Ga(0)", "binding_eV": {"HSE06": 0.35}}, {"fermi_level": "mid-gap", "reaction": "Mg_Ga(-1) + Sn_Ga(+1) → Mg_Ga–Sn_Ga(0)", "binding_eV": {"HSE06": 0.48}}, {"fermi_level": "the conduction band's bottom", "reaction": "Mg_Ga(-1) + Sn_Ga(+1) → Mg_Ga–Sn_Ga(0)", "binding_eV": {"HSE06": 0.48}}], "between_neutral_defects_in_HSE06": {"binding_eV": {"HSE06": 3.55}, "with_their_carriers_in_the_crystal": ["Sn_Ga(+1)"]}, "further_apart_in_r2SCAN": {"charge": 0, "about": "Some pairings beyond nearest neighbours, on the nearest pair's kinds of site, each relaxed once at its spin, with no search. A negative energy means that it's bound more strongly.", "pairings": [{"sites_apart_Å": 4.5, "energy_above_the_nearest_pair_eV": {"r2SCAN": 0.14}}]}}, "stable_charges_in_HSE06": [0], "charge_transition_levels": [], "parts_alone": {"Mg_Ga": {"stable_charges_in_HSE06": [0, -1], "charge_transition_levels": [{"transition": "(0/-1)", "above_valence_band_eV": {"HSE06": 0.13}, "below_conduction_band_in_HSE06_eV": 3.07}]}, "Sn_Ga": {"stable_charges_in_HSE06": [1], "charge_transition_levels": []}}, "states": [{"method": "HSE06", "charge": 0, "stable_for_fermi_levels_eV": [0.0, 3.2], "net_spin_μB": 0, "structure": "One Mg lies on a 4-fold site of Ga, with 4 N at 2.02 to 2.06 Å. One Sn lies on a 4-fold site of Ga, with 4 N at 2.01 to 2.06 Å. Those two atoms are 3.23 Å apart.", "energy_eV": {"HSE06": -384.0}, "of_which_Kumagai_Oba_correction_eV": 0, "nearest_atoms": ["Mg -0.80 0.46 -1.32", "Sn 0.80 -0.46 1.32", "N -0.86 0.50 0.75", "N -2.46 -0.52 -1.92", "N -0.78 2.39 -1.92", "N 2.49 0.49 0.67", "N 0.82 -2.40 0.67", "N 0.90 -0.51 -1.88", "N 0.82 -0.47 3.38"]}], "search": {"charges_tried": [-2, -1, 0, 1, 2], "r2SCAN_relaxations_in_the_small_cell": 264, "r2SCAN_relaxations_in_the_main_cell": 13, "HSE06_relaxations": 4}, "host_crystal": {"lattice": "relaxed in r²SCAN", "primitive_cell_Å": ["3.1830 0.0000 0.0000", "-1.5915 2.7566 0.0000", "0.0000 0.0000 5.1833"], "atoms_Å": ["Ga 0.0000 1.8377 0.0001", "Ga 1.5915 0.9189 2.5917", "N 0.0000 1.8377 1.9530", "N 1.5915 0.9189 4.5447"], "static_permittivity_in_r2SCAN_xx_yy_zz": [9.6, 9.6, 10.6], "supercells": {"small": {"atoms": 72, "nearest_image_Å": 9.9}, "main": {"atoms": 156, "nearest_image_Å": 12.6, "matrix": [[3, -1, 1], [-2, -3, 2], [1, -2, -2]], "k_point": [0.23, 0.27, 0.25]}, "large": {"atoms": 312, "nearest_image_Å": 16.4}}}, "run_times": ["search of many r²SCAN relaxations, four at a time, in the small cell, 9 runs (72 atoms): 705 to 1,487 s each on 16 vCPUs (AMD EPYC).", "r²SCAN relaxation, in the main cell, 18 runs: 49 to 280 s each on 8 vCPUs (AMD EPYC, Intel Xeon).", "HSE06 band edges, in the primitive cell (4 atoms): 11 s on 32 vCPUs (AMD EPYC).", "r²SCAN band edges, in the primitive cell, 2 runs (4 atoms): 6 to 9 s each on 32 vCPUs (AMD EPYC).", "HSE06 relaxation, in the main cell, 5 runs: 6 to 22 s each on one H100.", "r²SCAN relaxation, in the large cell: 58 s on 32 vCPUs (AMD EPYC).", "r²SCAN relaxation, in the large cell: 6 s on one H100."]}